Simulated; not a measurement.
{"formula": "PbPtTeO6", "space_group": "P-31c", "property": "elastic stiffness", "method": {"name": "r²SCAN, from the stresses under strains of about 1% with the atoms relaxed, at 0 K", "program": "dft", "known_error": "In our tests of r²SCAN on semiconductors and insulators without moments, the bulk modulus was typically 6% from the measured one (167 crystals), and the shear modulus 4%, mostly too high (57)."}, "notes": ["The constants are the independent ones, in Voigt's notation, with x along a and y in the plane of a and b.", "The first three moduli are a polycrystal's, as Hill's means of Reuss's and Voigt's bounds, and they give the sound speeds and the Debye temperature. The hydrostatic bulk modulus is a single crystal's, in the limit of zero pressure. The minimum conductivity is Cahill's estimate of what vibrations alone would carry in the same solid fully disordered, at high temperature, and isn't the crystal's.", "An elastically stable crystal can still have unstable vibrations.", "The values leave out spin–orbit coupling.", "The remaining notes are on the crystal's structure and ground state.", "In our tests on compounds of Rh, Ir, Pd, Pt or Au with oxygen or a halogen, the gap in r²SCAN was typically 30 to 50% narrower than HSE06's, which may itself be too wide.", "With spin–orbit coupling a gap in r²SCAN is usually too narrow, so it needn't be nearer the real one than the gap without."], "structure": {"cell": {"a": 5.249, "c": 10.859}, "sites": [["Pb", "2b", 0, 0, 0], ["Pt", "2c", "1/3", "2/3", 0.25], ["Te", "2d", "2/3", "1/3", 0.25], ["O", "12i", 0.0091, 0.3742, 0.6505]], "relaxed_in": "r²SCAN", "starting_structure": "a calculated one from the Alexandria database"}, "values": {"bulk_modulus_GPa": 111, "shear_modulus_GPa": 45.8, "young_modulus_GPa": 121, "poisson_ratio": 0.32, "elastically_stable": true, "elastic_constants_GPa": {"C11": 228, "C12": 121, "C13": 69.7, "C33": 113, "C44": 42.1, "C15": 11.9}, "density_g_per_cm3": 8.02, "hydrostatic_bulk_modulus_GPa": 100, "bulk_modulus_bounds_GPa": [100, 121], "shear_modulus_bounds_GPa": [43.5, 48.1], "universal_anisotropy_index": 0.74, "bulk_over_shear_modulus": 2.42, "young_moduli_along_x_y_z_GPa": [145, 145, 85.5], "linear_compressibilities_along_x_y_z_per_TPa": [1.47, 1.47, 7.01], "longitudinal_sound_speed_km_per_s": 4.63, "transverse_sound_speed_km_per_s": 2.39, "mean_sound_speed_km_per_s": 2.68, "debye_temperature_K": 327, "minimum_lattice_thermal_conductivity_W_per_m_K": 0.88}, "ground_state": {"method": "r²SCAN", "program": "dft", "energy_above_hull_meV_per_atom": 0, "magnetic_order": "none"}, "run_times": {"this_property": ["r²SCAN relaxation in a fixed cell for the elastic constants, 5 runs (18 atoms, 75 k-points): from 3 s (1 step) to 22 s (6 steps) on 16 vCPUs, summing to 73 s."]}}